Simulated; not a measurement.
{"formula": "NiCrV4O12", "space_group": "P1", "property": "lattice thermal conductivity", "of": {"temperature_K": 300}, "method": {"name": "the phonons' Boltzmann equation with three-phonon, four-phonon and isotope scattering but none by spins, and wave-like tunnelling between branches, on forces from r²SCAN+U", "program": "The DFT code, phono3py 4.13 and FourPhonon 1.3, with our own scripts for the force constants", "known_error": "Our test against measurement left out runs that failed such a check."}, "notes": ["The crystal is taken as perfectly ordered, and any mixing of its elements on one kind of site, as in a solid solution, would usually lower the conductivity, and greatly if their masses differ widely.", "The forces are those of the ferrimagnetic state that was calculated, at 0 K. Heat that the spins carry is left out, and so is their scattering of phonons. That scattering would lower the lattice's part, above all where the spins are disordered. In our test at 300 K, MnF₂, MnO and MnTe, and NiO and Fe₂O₃ with a U, came out at 0.7 to 1.4 times their measured conductivities, but Cr₂O₃ at 3.4 times.", "An element's sites are numbered in the order in which the structure lists them.", "Wavevectors q are in the reciprocal axes of the conventional cell.", "The remaining notes are on the crystal's structure and ground state.", "In our tests on oxides, the gap in r²SCAN with a U missed measured ones by 0.5 eV on average, and was about as often too wide as too narrow.", "r²SCAN+U can choose the wrong magnetic order, or give one to a crystal that really has none.", "With a U, an order of the d orbitals can distort a crystal far more than it really does."], "caution": "Some of these results are doubtful; see the notes after them.", "structure": {"cell": {"a": 5.667, "b": 6.632, "c": 6.692, "alpha": 84.02, "beta": 75.55, "gamma": 74.14}, "sites": [["Ni", "1a", 0, 0, 0], ["Cr", "1a", 0.4976, 0.8359, 0.165], ["V", "1a", 0.4784, 0.3077, 0.2898], ["V", "1a", 0.4831, 0.7212, 0.6866], ["V", "1a", 0.9873, 0.525, 0.882], ["V", "1a", 0.988, 0.1203, 0.4724], ["O", "1a", 0.0108, 0.2945, 0.0114], ["O", "1a", 0.1169, 0.9468, 0.2807], ["O", "1a", 0.1765, 0.3004, 0.43], ["O", "1a", 0.2797, 0.5434, 0.737], ["O", "1a", 0.3833, 0.878, 0.9061], ["O", "1a", 0.4676, 0.5462, 0.1844], ["O", "1a", 0.5388, 0.8385, 0.4474], ["O", "1a", 0.5874, 0.1168, 0.1147], ["O", "1a", 0.6779, 0.2555, 0.4624], ["O", "1a", 0.7864, 0.5498, 0.7209], ["O", "1a", 0.8638, 0.734, 0.0478], ["O", "1a", 0.9924, 0.0021, 0.6994]], "relaxed_in": "r²SCAN+U (U = 2.4 eV on Ni, 1 eV on Cr and 1 eV on V)", "starting_structure": "a calculated one from the Alexandria database"}, "values": {"conductivity_W_per_m_K": null}, "ground_state": {"method": "r²SCAN+U", "program": "dft", "energy_above_hull_meV_per_atom": 53, "magnetic_order": "ferrimagnetic"}, "notes_on_the_results": {"notes": ["Those differ slightly, which adds to the error of any difference between the runs, and can by itself fail a check.", "The conductivity isn't settled, since the fitted force constants miss the cubic forces by 29.6%, where the limit is 25%. That is a failure of the fit, which in a magnet or a metal can come of the electrons changing their state as the atoms move.", "The solution itself came to 1.44 W/(m K), as a mean over directions. That and the figures below may be far off, and count as no values. The force constants were fitted to the forces in 284 randomly displaced supercells, without the long-range forces of Born charges, for which the crystal's gap in r²SCAN+U is too narrow.", "By direction, the solution came to 1.65 W/(m K) along a, 1.35 along b and 1.36 along c, and its principal values are 1.14, 1.53 and 1.65. The lowest lies 44° from the normal to a and c.", "The heat capacity is 2.34 MJ/(m³ K). In displacements as large as classical thermal motion's, the cubic forces are 17% of the harmonic ones. The strongest bonds set that figure, which says little of a loosely held atom. Over all the modes, most of which carry little heat, the phonons' widths are on average 5.6% of their frequencies. Four-phonon collisions make 21% of the scattering of those that carry the heat.", "Half of the heat is carried by phonons below 57 cm⁻¹, and nine tenths below 232, in a spectrum that reaches 971 and whose widest gap runs from 609 to 660. Half is carried by free paths of over 3.0 nm, in modes that hold 1.4% of the heat capacity. Half is carried by phonons that are faster than 2.6 km/s, and half by those that live longer than 1.1 ps. These medians follow whichever modes still carry the heat, so more scattering can raise them.", "By frequency, in steps of 50 cm⁻¹ from zero, the shares of the heat are 45, 21, 14, 8, 4, 2 and 2%, with 4% above 350. By branch, counted from the lowest at each wavevector, the first 6 carry 21, 30, 10, 4, 5 and 4%, and the other 48 together 26%.", "These are the 8 modes with the largest shares of the heat on this mesh of 441 wavevectors, each with its number of equivalent wavevectors, its frequency, speed and lifetime, and their joint share: branch 1 at q = (0, 0, 1/7), ×2, 19 cm⁻¹, 3.1 km/s, 23 ps, 3.9%; branch 2 at q = (0, 1/7, 0), ×2, 24 cm⁻¹, 3.1 km/s, 19 ps, 3.4%; branch 2 at q = (1/9, 0, 0), ×2, 21 cm⁻¹, 3.4 km/s, 19 ps, 3.4%; branch 2 at q = (0, 0, 1/7), ×2, 24 cm⁻¹, 3.0 km/s, 17 ps, 2.7%; branch 2 at q = (1/9, 1/7, 0), ×2, 30 cm⁻¹, 3.2 km/s, 15 ps, 2.6%; branch 1 at q = (0, 1/7, 0), ×2, 20 cm⁻¹, 3.0 km/s, 15 ps, 2.4%; branch 2 at q = (1/9, 0, −1/7), ×2, 35 cm⁻¹, 3.3 km/s, 10.0 ps, 1.4%; branch 2 at q = (1/9, 1/7, 1/7), ×2, 38 cm⁻¹, 3.3 km/s, 7.7 ps, 1.4%. The modes nearest Γ also stand for the longer waves that the mesh misses, so their shares, and those of the lowest frequencies, depend on the mesh. The four-phonon rates are sampled at random, so the lifetime and share of a mode that is scattered mostly that way can be far off.", "It would be 20% higher without four-phonon scattering, the same with one isotope of each element, and the same by relaxation times, which treat every collision as resisting the flow. Tunnelling between modes gives 41% of it, or 0.59 W/(m K), which is left out of the shares of the heat above. Our own correction for the longest sound waves, which phono3py's mesh samples poorly, gives 8% of the conductivity. In grains of 100 nm, whose walls scatter every phonon, it is 1.33 W/(m K), or 92% as much. That includes 0.59 W/(m K) of tunnelling, which was calculated again with the walls' scattering added to the modes' widths. Of the heat in those grains, tunnelling aside, half is carried below 68 cm⁻¹ and nine tenths below 251, and the lowest three branches carry 55%. With tunnelling, the conductivity within such a grain is 1.55 W/(m K) along a, 1.25 along b and 1.25 along c. Tunnelling isn't calculated again for the mean values without four-phonon scattering and with one isotope of each element, but is held at 0.59 W/(m K).", "By the fitted force constants, the lowest optical mode at Γ is 73 cm⁻¹, with 76% of its kinetic energy on O (17% on O4 and 16% on O10) and 14% on V; and the lowest mode of the waves that double the cell, at q = (0, 1/2, 1/2), is 14 cm⁻¹, with 58% of its kinetic energy on O and 40% on V (11% on V4 and 10% on V2). Under 40 cm⁻¹ the fit can be off by tens of cm⁻¹, and can hide a weak instability. A mode can be low because its atoms are heavy, so these shares needn't show which atom is held most loosely.", "At 300 K its phonons are strongly damped. Heat then also shifts their frequencies, which is left out, and can change the value by a third or more.", "A separate calculation of its harmonic spectrum, by frozen waves, found no imaginary mode at its own wavevectors.", "The remaining notes are on the crystal's structure and ground state.", "The crystal's relaxation began in space group C2 with 18 atoms in the primitive cell, and didn't keep that symmetry.", "Against the structure on which the magnetic orders were first compared, the lowest one's relaxation strains the crystal by up to 1.2% and shifts atoms by up to 0.12 Å."]}, "run_times": {"this_property": ["Drawing of randomly displaced supercells: 6 s on 4 vCPUs (Intel Xeon).", "r²SCAN+U single point, 266 runs (spin-polarised): from 42 s (54 atoms, 30 k-points) to 58 min (90 atoms, 24 k-points) on 16 vCPUs, summing to 29 h.", "r²SCAN+U single point, 34 runs (spin-polarised): from 3.4 min (54 atoms, 36 k-points) to 61 min (90 atoms, 24 k-points) on 16 vCPUs, summing to 10 h.", "phono3py and FourPhonon, phonon Boltzmann transport with three-phonon scattering and randomly sampled four-phonon processes, after a fit of force constants to given forces (18 atoms, 441 three-phonon q-points): 38 min on 32 vCPUs (Intel Xeon).", "Together these used 645 vCPU-hours."]}}